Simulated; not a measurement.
{"formula": "TiSb3(PO4)6", "space_group": "R3", "property": "band gap", "method": {"name": "HSE06, without phonons or spin–orbit coupling, but for the values that name the coupling", "program": "dft", "known_error": "We have no test on such magnets, and in our tests on 44 magnetic insulators of 3d metals HSE06 missed the measured gap by 0.7 eV on average."}, "notes": ["Whether the gap is direct is judged in the zone of the magnetic cell, which is twice as large as the crystal's primitive cell and folds its bands.", "That is with the moments along c, and is only an estimate, since a magnet's band edges may be other states in the two methods.", "The remaining notes are on the crystal's structure and ground state.", "r²SCAN+U can choose the wrong magnetic order, or give one to a crystal that really has none."], "caution": "The crystal's structure or ground state is in some doubt; see the notes after the results.", "structure": {"cell": {"a": 8.339, "c": 22.814}, "sites": [["Ti", "3a", 0, 0, -0.0005], ["Sb", "3a", 0, 0, 0.2038], ["Sb", "3a", 0, 0, 0.5068], ["Sb", "3a", 0, 0, 0.7146], ["P", "9b", 0.0007, 0.7108, 0.6053], ["P", "9b", 0.0073, 0.2917, 0.1067], ["O", "9b", 0.0193, 0.8258, 0.9489], ["O", "9b", 0.0161, 0.2001, 0.0503], ["O", "9b", 0.0731, 0.8562, 0.2526], ["O", "9b", 0.0838, 0.8622, 0.5567], ["O", "9b", 0.1531, 0.7054, 0.3282], ["O", "9b", 0.1598, 0.4484, 0.4363], ["O", "9b", 0.1887, 0.4448, 0.8229], ["O", "9b", 0.2067, 0.4445, 0.1238]], "relaxed_in": "r²SCAN+U (U = 1.4 eV on Ti)", "starting_structure": "a calculated one from the Alexandria database"}, "values": {"band_gap_eV": 1.24, "gap_type": "indirect", "least_direct_gap_eV": 1.38, "band_gap_with_spin_orbit_eV": 1.24, "sizes_of_the_largest_moments_within_atomic_spheres_μB": {"Sb": 0.2}}, "ground_state": {"method": "r²SCAN+U", "program": "dft", "energy_above_hull_meV_per_atom": 20, "band_gap_eV": 0.47, "band_gap_with_spin_orbit_eV": 0.47, "magnetic_order": "antiferromagnetic", "kind_of_order_is_decided_in_this_method": false}, "notes_on_the_results": {"notes": ["Spin–orbit coupling doesn't change the gap in r²SCAN+U on this structure, and so is taken not to change HSE06's.", "The remaining notes are on the crystal's structure and ground state.", "Started from a learned potential's guess instead, DFT relaxes the crystal into another form, with space group R3 and 13.22 Å³ per atom, which is 4 meV per atom lower."]}, "run_times": {"this_property": ["HSE06 single point with band energies (68 atoms, 4 k-points, bands at 4 k-points, spin-polarised): 2.3 min on 32 vCPUs (AMD EPYC)."]}}